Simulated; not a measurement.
{"material": "Pm-3m ThTe(110) on R-3c Zr₃O(10-11)", "family": "joints between two conductors", "design": {"substrate": "Zr3O", "film": "ThTe", "fit": 1}, "method": "One abrupt interface between two stoichiometric slabs in vacuum, at 0 K, with the film strained to the substrate. Indices are on the axes of each space group's standard setting. Each crystal was relaxed beforehand in r²SCAN+rVV10 in VASP. The learned potential PET-MAD ranked its faces and endings, and with D3 chose the arrangement, and but for magnetic metals and some other magnets set the film's thinning and inner displacements and each slab's far face, which DFT holds as they are. r²SCAN+rVV10 in our DFT code (PAW, 480 eV, dipole correction) relaxed up to 6 Å on each side of the interface, and the same atoms of each slab alone, for up to three pairs of endings. The values are those of the pair with the highest work of separation less the cost of its two cuts, which is the potential's less what the bare slabs gain in DFT.", "check_against_measurements": {"summary": "The works were compared with published values for 30 pairs. The 6 pairs of solid elements, whose values rest on estimated surface energies, were 0.27 J/m² off (root mean square), but the 24 of a metal on a carbide, nitride or boride, mostly measured as liquid drops and then raised by 28% (the median by which the solid metals' calculated surface energies exceed their liquids' measured surface tensions), were 1.3 J/m² too high on average, and their differences hardly beat predicting none (1.15 against 1.26 J/m²). The work functions of 41 faces, nearly all of elements, were 0.31 eV off, and 0.11 eV too low on average. Works between other compounds, and the distance, are unchecked. About a fifth of the library was added after this comparison: most of its magnets, ordered alloys and semimetals, every crystal of over 24 atoms, and those with Pr, Nd or a noble gas.", "properties": {"work of separation": {"bar": "missed, with an error in a change of 1.18 J/m², against a bar of 0.45 and 1.44 for predicting no change", "least_change_taken_as_resolved": "1.45 J/m²"}, "contact potential": {"bar": "missed, with an error in a change of 0.41 eV, against a bar of 0.30 and 0.82 for predicting no change", "least_change_taken_as_resolved": "0.45 eV"}}}, "warnings": ["Nothing tests how far the two crystals would react in time, or whether this interface could be grown. Other faces, endings or oxygen contents can give very different values."], "caution": "Some of these results are doubtful; see the notes after them.", "substrate": {"formula": "Zr3O", "space_group": "R-3c", "lattice_lengths_A": [5.644, 5.644, 15.541], "face": "(10-11)", "cells_in_the_ending": 1, "outer_planes_before_relaxing": "Zr, Zr at 0.7 Å, O at 1.2 Å, Zr at 1.6 Å", "on_the_relaxed_bare_face": "each element's outermost atom lies at a depth of 0.0 Å for Zr and 0.9 Å for O", "bare_work_function_eV": 3.21}, "film": {"formula": "ThTe", "space_group": "Pm-3m", "lattice_lengths_A": [3.852, 3.852, 3.852], "face": "(110)", "cells_in_the_ending": 1, "outer_planes_before_relaxing": "ThTe, ThTe at 2.7 Å", "on_the_relaxed_bare_face": "each element's outermost atom lies at a depth of 0.0 Å for Te and 0.3 Å for Th", "note": "The lattice lengths are the unstrained crystal's, and the bare levels the strained film's.", "bare_work_function_eV": 2.63}, "fit": "6 cells of ThTe(110) on 4 of Zr₃O(10-11), with [1-10] along [10-1-2], in 122.6 Å² and 140 atoms; the film is strained by −0.3% and −2.3% in the plane and +1.3% along its normal", "values": {"work_of_separation_J_per_m2": 2.06, "shortest_distance_across_A": 2.4, "contact_potential_eV": -0.58}, "standard_errors": {"work_of_separation_J_per_m2": 0.02, "contact_potential_eV": 0.05, "shortest_distance_across_A": 0.01}, "definitions": {"work_of_separation_J_per_m2": "The energy to part the interface into two relaxed slabs, with the film still strained.", "shortest_distance_across_A": "The shortest distance between an atom of the substrate and one of the film.", "contact_potential_eV": "The film's work function less the substrate's, on the bare faces that join.", "standard_errors": "Rough allowances for tied endings, a field in a slab, charge in r²SCAN's bands or a semimetal's gap on the k-mesh. They aren't statistical, and leave out the method's own error."}, "search": ["the learned potential PET-MAD, with D3's dispersion, relaxed 30 placings of 3 pairs of endings, and has a work of separation of 2.05 J/m² for this one", "Zr₃O ends, before relaxing and in one cell of its face, in Zr, Zr at 0.7 Å, O at 1.2 Å, Zr at 1.6 Å", "ThTe ends, before relaxing and in one cell of its face, in ThTe, ThTe at 2.7 Å"], "other_endings": ["in the same DFT with Zr₃O ending in Zr, O at 0.4 Å, Zr at 0.9 Å, Zr at 1.6 Å, which ranks 0.06 J/m² behind: contact potential −0.48 eV and work of separation 2.02 J/m², with a bare work function of 3.11 eV for Zr₃O and Th–O nearest across (its joined cell's furthest atom, of Th, moved 1.33 Å; less sure, for a rearranged joined cell)", "in the same DFT with Zr₃O ending in O, Zr at 0.4 Å, Zr at 1.2 Å, Zr at 1.9 Å, which ranks 0.15 J/m² behind: contact potential −1.06 eV and work of separation 2.07 J/m², with a bare work function of 3.69 eV for Zr₃O and Th–O nearest across (its joined cell's furthest atom, of Th, moved 1.16 Å)", "another pair of endings ties with the first, in this ranking or in the potential's alone, so its values could have come first"], "bonding": "shortest distance across 2.40 Å (Th–O, the film's atom first); contacts within 1.17 times their covalent radii and 0.7 Å of both atoms' shortest: Th–O 1.6 per nm² at 2.40–2.52 Å, Te–Zr 9.8 per nm² at 2.84–3.43 Å, Th–Zr 7.3 per nm² at 3.20–3.68 Å", "structure": {"cell_A": [[0.0, 10.861, 0.0], [-11.287, 0.0, 0.0], [0.0, 0.0, 38.4]], "symbols": "Zr O Zr Zr Zr O Zr Zr Zr O Zr Zr Zr O Zr Zr Zr O Zr Zr Zr O Zr Zr Zr O Zr Zr Zr O Zr Zr Zr O Zr Zr Zr O Zr Zr Zr O Zr Zr Zr O Zr Zr Zr O Zr Zr Zr O Zr Zr Zr O Zr Zr Zr O Zr Zr Zr O Zr Zr Zr O Zr Zr Zr O Zr Zr Zr O Zr Zr Th Te Th Te Th Te Th Te Th Te Th Te Th Te Th Te Th Te Th Te Th Te Th Te Th Te Th Te Th Te Th Te Th Te Th Te Th Te Th Te Th Te Th Te Th Te Th Te Th Te Th Te Th Te Th Te Th Te Th Te", "substrate_atoms": 80, "positions_from_the_learned_potential_A": [[-1.05, 0.13, 7.2], [-5.67, 4.53, 7.42], [-1.7, 3.26, 7.83], [-3.7, 0.75, 8.54], [-4.64, 3.66, 9.26], [-2.79, 2.5, 9.68], [-0.98, 1.28, 10.11], [-7.56, 4.24, 10.83], [-3.78, 1.76, 11.6], [-5.64, 0.52, 12.01], [-4.68, 4.73, 12.44], [-6.56, 2.24, 13.15], [-7.48, 5.19, 13.94], [-5.63, 3.96, 14.35], [-3.79, 2.72, 14.69], [-1.9, 0.27, 15.52], [-6.54, 3.17, 16.24], [-2.8, 2.04, 16.54], [-4.48, 0.63, 17.11], [-3.8, 3.59, 17.7], [-3.87, 5.56, 7.2], [-8.49, 9.96, 7.42], [-4.52, 8.69, 7.83], [-6.52, 6.18, 8.54], [-7.46, 9.09, 9.26], [-5.61, 7.93, 9.68], [-3.8, 6.71, 10.11], [-10.39, 9.67, 10.83], [-6.6, 7.19, 11.6], [-8.47, 5.95, 12.01], [-7.51, 10.14, 12.45], [-9.37, 7.66, 13.2], [-10.31, 10.61, 13.93], [-8.48, 9.38, 14.4], [-6.61, 8.14, 14.72], [-4.64, 5.68, 15.54], [-9.42, 8.62, 16.39], [-5.5, 7.43, 16.68], [-7.31, 6.16, 17.03], [-6.52, 9.15, 17.62], [-6.69, 0.13, 7.2], [-0.03, 4.53, 7.42], [-7.34, 3.26, 7.83], [-9.35, 0.75, 8.54], [-10.29, 3.66, 9.26], [-8.43, 2.5, 9.68], [-6.62, 1.28, 10.11], [-1.92, 4.24, 10.83], [-9.42, 1.76, 11.6], [-0.0, 0.52, 12.01], [-10.32, 4.73, 12.45], [-0.87, 2.26, 13.15], [-1.85, 5.21, 13.92], [-11.27, 4.0, 14.34], [-9.39, 2.76, 14.76], [-7.57, 0.27, 15.54], [-0.94, 3.19, 16.19], [-8.43, 2.04, 16.74], [-10.35, 0.73, 17.0], [-9.47, 3.8, 17.71], [-9.51, 5.56, 7.2], [-2.85, 9.96, 7.42], [-10.16, 8.69, 7.83], [-0.88, 6.18, 8.54], [-1.82, 9.09, 9.26], [-11.25, 7.93, 9.68], [-9.45, 6.71, 10.11], [-4.74, 9.67, 10.83], [-0.96, 7.19, 11.6], [-2.82, 5.95, 12.01], [-1.86, 10.17, 12.43], [-3.72, 7.68, 13.12], [-4.7, 10.63, 13.93], [-2.81, 9.42, 14.28], [-0.96, 8.16, 14.76], [-10.4, 5.73, 15.56], [-3.73, 8.6, 16.09], [-0.04, 7.48, 16.65], [-1.74, 6.02, 17.27], [-1.21, 9.1, 17.71], [-0.75, 7.1, 30.87], [-2.63, 9.81, 31.2], [-0.75, 9.81, 28.37], [-2.63, 7.09, 28.3], [-0.74, 7.1, 25.59], [-2.62, 9.81, 25.59], [-0.76, 9.85, 22.93], [-2.64, 7.11, 22.94], [-0.77, 7.19, 20.39], [-2.59, 9.92, 20.19], [-0.75, 1.67, 30.87], [-2.63, 4.38, 31.2], [-0.75, 4.38, 28.37], [-2.63, 1.66, 28.3], [-0.74, 1.66, 25.59], [-2.62, 4.38, 25.59], [-0.77, 4.38, 22.9], [-2.63, 1.69, 22.88], [-0.89, 1.81, 19.43], [-2.68, 4.56, 20.19], [-4.52, 7.1, 30.87], [-6.39, 9.81, 31.2], [-4.51, 9.81, 28.37], [-6.39, 7.09, 28.3], [-4.5, 7.1, 25.59], [-6.38, 9.81, 25.59], [-4.48, 9.81, 22.91], [-6.39, 7.0, 22.84], [-4.4, 7.13, 19.1], [-6.34, 9.71, 20.4], [-4.52, 1.67, 30.87], [-6.39, 4.38, 31.2], [-4.51, 4.38, 28.37], [-6.39, 1.66, 28.3], [-4.5, 1.66, 25.59], [-6.38, 4.38, 25.59], [-4.51, 4.4, 22.9], [-6.42, 1.71, 22.9], [-4.57, 1.68, 20.28], [-6.53, 4.21, 19.26], [-8.28, 7.1, 30.87], [-10.16, 9.81, 31.2], [-8.27, 9.81, 28.37], [-10.15, 7.09, 28.3], [-8.27, 7.1, 25.59], [-10.15, 9.81, 25.59], [-8.25, 9.8, 22.92], [-10.09, 7.16, 22.89], [-8.17, 7.03, 20.08], [-10.12, 9.65, 19.41], [-8.28, 1.67, 30.87], [-10.16, 4.38, 31.2], [-8.27, 4.38, 28.37], [-10.15, 1.66, 28.3], [-8.27, 1.66, 25.59], [-10.15, 4.38, 25.59], [-8.3, 4.33, 22.89], [-10.18, 1.59, 22.62], [-7.92, 1.2, 19.02], [-10.23, 4.51, 20.33]], "relaxed_positions_A": [[-1.05, 0.13, 7.2], [-5.67, 4.53, 7.42], [-1.7, 3.26, 7.83], [-3.7, 0.75, 8.54], [-4.64, 3.66, 9.26], [-2.79, 2.5, 9.68], [-0.98, 1.28, 10.11], [-7.56, 4.24, 10.83], [-3.78, 1.76, 11.6], [-5.64, 0.52, 12.01], [-4.68, 4.72, 12.45], [-6.56, 2.23, 13.17], [-7.46, 5.16, 13.93], [-5.63, 3.94, 14.35], [-3.8, 2.69, 14.72], [-1.9, 0.25, 15.5], [-6.53, 3.16, 16.24], [-2.8, 2.0, 16.52], [-4.28, 0.51, 17.36], [-3.76, 3.55, 17.7], [-3.87, 5.56, 7.2], [-8.49, 9.96, 7.42], [-4.52, 8.69, 7.83], [-6.52, 6.18, 8.54], [-7.46, 9.09, 9.26], [-5.61, 7.93, 9.68], [-3.8, 6.71, 10.11], [-10.39, 9.67, 10.83], [-6.6, 7.19, 11.6], [-8.47, 5.95, 12.01], [-7.51, 10.14, 12.45], [-9.35, 7.66, 13.21], [-10.3, 10.62, 13.94], [-8.47, 9.37, 14.4], [-6.6, 8.12, 14.72], [-4.63, 5.61, 15.57], [-9.4, 8.6, 16.36], [-5.5, 7.37, 16.68], [-7.37, 6.12, 16.99], [-6.56, 9.09, 17.59], [-6.69, 0.13, 7.2], [-0.03, 4.53, 7.42], [-7.34, 3.26, 7.83], [-9.35, 0.75, 8.54], [-10.29, 3.66, 9.26], [-8.43, 2.5, 9.68], [-6.62, 1.28, 10.11], [-1.92, 4.24, 10.83], [-9.42, 1.76, 11.6], [0.0, 0.52, 12.01], [-10.32, 4.73, 12.47], [-0.86, 2.25, 13.17], [-1.86, 5.2, 13.93], [-11.28, 3.98, 14.36], [-9.4, 2.76, 14.79], [-7.53, 0.23, 15.53], [-0.92, 3.19, 16.23], [-8.41, 2.04, 16.79], [-10.32, 0.73, 17.04], [-9.53, 3.76, 17.75], [-9.51, 5.56, 7.2], [-2.85, 9.96, 7.42], [-10.16, 8.69, 7.83], [-0.88, 6.18, 8.54], [-1.82, 9.09, 9.26], [-11.25, 7.93, 9.68], [-9.45, 6.71, 10.11], [-4.74, 9.67, 10.83], [-0.96, 7.19, 11.6], [-2.82, 5.95, 12.01], [-1.86, 10.17, 12.43], [-3.71, 7.67, 13.14], [-4.71, 10.61, 13.93], [-2.8, 9.41, 14.29], [-0.96, 8.14, 14.76], [-10.41, 5.72, 15.57], [-3.73, 8.6, 16.12], [-0.03, 7.5, 16.64], [-1.69, 6.03, 17.33], [-1.18, 9.14, 17.68], [-0.81, 7.22, 30.89], [-2.69, 9.94, 31.23], [-0.81, 9.93, 28.39], [-2.69, 7.22, 28.32], [-0.8, 7.22, 25.61], [-2.68, 9.93, 25.61], [-0.79, 9.98, 22.84], [-2.67, 7.23, 23.01], [-0.87, 7.3, 20.38], [-2.69, 10.05, 20.1], [-0.81, 1.79, 30.89], [-2.69, 4.5, 31.23], [-0.81, 4.5, 28.39], [-2.69, 1.79, 28.32], [-0.8, 1.79, 25.61], [-2.68, 4.5, 25.61], [-0.82, 4.5, 22.88], [-2.69, 1.81, 22.96], [-0.81, 1.9, 19.68], [-2.73, 4.62, 20.23], [-4.58, 7.22, 30.89], [-6.46, 9.94, 31.23], [-4.57, 9.93, 28.39], [-6.45, 7.22, 28.32], [-4.56, 7.22, 25.61], [-6.45, 9.93, 25.61], [-4.51, 9.92, 22.9], [-6.49, 7.17, 22.92], [-4.48, 7.1, 18.97], [-6.3, 9.75, 20.38], [-4.58, 1.79, 30.89], [-6.46, 4.5, 31.23], [-4.57, 4.5, 28.39], [-6.45, 1.79, 28.32], [-4.56, 1.79, 25.61], [-6.45, 4.5, 25.61], [-4.58, 4.54, 22.88], [-6.45, 1.79, 22.98], [-4.61, 1.82, 20.3], [-6.63, 4.29, 19.41], [-8.34, 7.22, 30.89], [-10.22, 9.94, 31.23], [-8.33, 9.93, 28.39], [-10.21, 7.22, 28.32], [-8.33, 7.22, 25.61], [-10.21, 9.93, 25.61], [-8.32, 9.92, 22.82], [-10.18, 7.24, 22.95], [-8.27, 7.16, 20.05], [-10.22, 9.83, 19.72], [-8.34, 1.79, 30.89], [-10.22, 4.5, 31.23], [-8.33, 4.5, 28.39], [-10.21, 1.79, 28.32], [-8.33, 1.79, 25.61], [-10.21, 4.5, 25.61], [-8.33, 4.47, 22.82], [-10.22, 1.78, 22.84], [-7.85, 1.14, 18.94], [-10.32, 4.68, 20.31]], "largest_force_eV_per_A": 0.049}, "notes_on_the_results": {"warnings": ["The joined cell has rearranged, moving an atom of Th in ThTe by 1.4 Å, and another search could end elsewhere.", "The crystals have begun to react or mix, and the values include that. These atoms have lost at least half of their shortest bonds to their own crystal, and are bonded to the other: 1 Th of ThTe (from Te to O)."]}, "run_times": ["structure search with the learned potential PET-MAD and D3 (140 atoms): 244 s on 16 vCPUs (AMD EPYC).", "r²SCAN+rVV10 relaxation of a slab in our DFT code, 7 runs (60 to 140 atoms): 83 to 1,147 s each on 16 vCPUs (AMD EPYC, Intel Xeon).", "r²SCAN+rVV10 single point of a slab in our DFT code, 3 runs (140 atoms): 223 to 302 s each on 60 vCPUs (AMD EPYC).", "r²SCAN+rVV10 single point of a slab in our DFT code, 4 runs (60 to 80 atoms): 101 to 191 s each on 16 vCPUs (AMD EPYC, Intel Xeon)."]}